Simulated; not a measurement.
{"formula": "BaAl2Ti2O8", "space_group": "P-3", "property": "elastic stiffness", "method": {"name": "r²SCAN, from the stresses under strains of about 1% with the atoms relaxed, at 0 K", "program": "dft", "known_error": "In our tests of r²SCAN on semiconductors and insulators without moments, the bulk modulus was typically 6% from the measured one (167 crystals), and the shear modulus 4%, mostly too high (57)."}, "notes": ["The constants are the independent ones, in Voigt's notation, with x along a and y in the plane of a and b.", "The first three moduli are a polycrystal's, as Hill's means of Reuss's and Voigt's bounds, and they give the sound speeds and the Debye temperature. The hydrostatic bulk modulus is a single crystal's, in the limit of zero pressure. The minimum conductivity is Cahill's estimate of what vibrations alone would carry in the same solid fully disordered, at high temperature, and isn't the crystal's.", "An elastically stable crystal can still have unstable vibrations.", "The remaining notes are on the crystal's structure and ground state.", "In a wide-gap oxide of Ti, V, Nb, Ta, Mo or W, the gap in r²SCAN is typically 0 to 15% below the measured edge of absorption, by our tests."], "structure": {"cell": {"a": 5.543, "c": 7.996}, "sites": [["Ba", "1a", 0, 0, 0], ["Al", "2d", "1/3", "2/3", 0.2791], ["Ti", "2d", "1/3", "2/3", 0.716], ["O", "2d", "1/3", "2/3", 0.4961], ["O", "6g", 0.0062, 0.4122, 0.2012]], "relaxed_in": "r²SCAN", "starting_structure": "a calculated one, made by putting other elements into a structure from the Materials Project or the Crystallography Open Database and relaxing it with the learned potential PET-OMat"}, "values": {"bulk_modulus_GPa": 77.3, "shear_modulus_GPa": 28.9, "young_modulus_GPa": 77.1, "poisson_ratio": 0.33, "elastically_stable": true, "elastic_constants_GPa": {"C11": 133, "C12": 64.4, "C13": 52.1, "C33": 102, "C44": 24.1, "C14": 3.1, "C15": 4.2}, "density_g_per_cm3": 3.24, "hydrostatic_bulk_modulus_GPa": 76.3, "bulk_modulus_bounds_GPa": [76.3, 78.3], "shear_modulus_bounds_GPa": [28.1, 29.8], "universal_anisotropy_index": 0.32, "bulk_over_shear_modulus": 2.67, "young_moduli_along_x_y_z_GPa": [90.7, 90.7, 74.6], "linear_compressibilities_along_x_y_z_per_TPa": [3.4, 3.4, 6.32], "longitudinal_sound_speed_km_per_s": 5.98, "transverse_sound_speed_km_per_s": 2.99, "mean_sound_speed_km_per_s": 3.35, "debye_temperature_K": 393, "minimum_lattice_thermal_conductivity_W_per_m_K": 1.0}, "ground_state": {"method": "r²SCAN", "program": "dft", "energy_above_hull_meV_per_atom": 60, "magnetic_order": "none"}, "run_times": {"this_property": ["r²SCAN relaxation in a fixed cell for the elastic constants, 5 runs (13 atoms, 81 k-points): from 6 s (1 step) to 19 s (5 steps) on 16 vCPUs (AMD EPYC), summing to 70 s."]}}